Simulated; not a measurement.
{"formula": "Fe4RhIr", "space_group": "C2/m", "property": "relaxed structure and formation energy", "method": {"name": "r²SCAN", "program": "dft", "known_error": "On magnetic metals in our tests, it missed measured formation enthalpies by 0.08 eV per atom and volumes by 2% on average. Its competing phases and elements may have used any of our builds. Put on one zero, their energies agreed within 0.13 meV per atom in nine of ten, but about one magnetic run in fifty ended in another state."}, "notes": ["A learned potential took the relaxation's first steps, and DFT finished it. No distortion of lower symmetry was looked for, except any that an order of spins or orbitals brings, so the crystal may be unstable against one.", "The values with spin–orbit coupling rest on a further run, with no atom moved and the spins started along c. All the others leave it out.", "The hull is built from a list of measured and predicted phases of these elements, in the same method. Most of those were relaxed by a learned potential and then loosely by DFT, which in a few left the potential's cell as it was.", "In our tests the cohesive energies of 22 transition metals missed by 0.4 eV per atom on average, and a compound carries its elements' errors in proportion.", "The states at the Fermi level are averaged over about 0.1 eV.", "A label such as Fe1 counts that element's sites, in the structure's order.", "The formation energy is relative to ferromagnetic bcc Fe, fcc Rh and fcc Ir.", "Our list of phases has no other structure of this formula, so none was compared.", "r²SCAN puts the magnetic metals Cr, Fe and Co too low in energy beside many of their compounds, so one that has been made can seem unstable, most of all where that element is among its competing phases. In our tests, the formation energies of CoSb, Co₂P, Zr₂Co, HfCo₂, FeGe, FeSi and Cr₃Si lay about 0.1 to 0.2 eV per atom above measured ones, but those of Pt's alloys with Cr or Fe (CrPt₃, FePt, FePt₃ and Fe₃Pt) lay about as far below.", "The magnetic orders were compared without spin–orbit coupling, which is strong on Rh and Ir, and can change which is lowest.", "r²SCAN can give a metal moments that are too large, or that the real one lacks, and can choose the wrong order."], "structure": {"cell": {"a": 9.503, "b": 2.926, "c": 5.861, "beta": 107.96}, "sites": [["Fe", "4i", 0.3295, 0, 0.1639], ["Fe", "4i", 0.3291, 0, 0.6653], ["Rh", "2a", 0, 0, 0], ["Ir", "2c", 0, 0, 0.5]], "relaxed_in": "r²SCAN", "before_relaxation": {"source": "a calculated one from the Alexandria database", "space_group": "C2/m", "cell": {"a": 9.548, "b": 2.931, "c": 5.874, "beta": 107.99}, "sites": [["Fe", "4i", 0.3274, 0, 0.1635], ["Fe", "4i", 0.327, 0, 0.6637], ["Rh", "2a", 0, 0, 0], ["Ir", "2c", 0, 0, 0.5]]}}, "values": {"formation_energy_eV_per_atom": -0.182, "energy_above_hull_meV_per_atom": 7, "cohesive_energy_eV_per_atom": 5.39, "band_gap_eV": 0.0, "states_at_fermi_level_per_eV_per_atom": 0.5, "unenhanced_sommerfeld_coefficient_mJ_per_K2_per_mol_of_atoms": 1.17, "density_g_per_cm3": 11.11, "volume_Å3_per_atom": 12.92, "magnetic_order": "ferromagnetic", "kind_of_order_is_decided_in_this_method": true, "net_moment_μB_per_formula_unit": 14.01, "formation_energy_with_spin_orbit_eV_per_atom": -0.18, "band_gap_with_spin_orbit_eV": 0.0, "states_at_fermi_level_with_spin_orbit_per_eV_per_atom": 0.51, "dimensions_of_bonding": 3, "is_polar": false, "nearest_neighbours_Å": {"Fe–Fe": 2.52, "Fe–Ir": 2.58, "Fe–Rh": 2.58}, "neighbours": {"Fe1": "8 Fe (4 at 2.52 and 4 at 2.92 to 2.94 Å), 3 Rh (2 at 2.58 and 1 at 2.98 Å) and 2 Ir at 2.58 Å", "Fe2": "8 Fe (4 at 2.52 and 4 at 2.92 to 2.94 Å), 2 Rh at 2.58 Å and 3 Ir (2 at 2.59 and 1 at 2.97 Å)", "Rh": "10 Fe (8 at 2.58 and 2 at 2.98 Å), 2 Rh at 2.93 Å and 2 Ir at 2.93 Å", "Ir": "10 Fe (4 at 2.58, 4 at 2.59 and 2 at 2.97 Å), 2 Ir at 2.93 Å and 2 Rh at 2.93 Å"}, "lowest_mixture_of_other_formulas": [{"formula": "Fe3Ir", "space_group": "P4/mmm", "share_of_atoms": 0.444, "formation_energy_eV_per_atom": -0.164, "structure_is_by_analogy": true}, {"formula": "Fe5Rh3", "space_group": "Cmmm", "share_of_atoms": 0.444, "formation_energy_eV_per_atom": -0.212, "structure_is_from": "Alexandria"}, {"formula": "FeIr", "space_group": "Pm-3m", "share_of_atoms": 0.111, "formation_energy_eV_per_atom": -0.2, "structure_is_by_analogy": true}], "energy_above_that_mixture_meV_per_atom": 7}, "run_times": {"relaxation_and_ground_state": ["The learned potential PET-OMat, first guess at the structure, which DFT may not use (6 atoms): 8 s on 4 vCPUs (Intel Xeon).", "r²SCAN single point, 8 runs (6 atoms): from 10 s (120 k-points, spin-polarised) to 27 s (640 k-points, spin-polarised, light settings) on 4 vCPUs (AMD EPYC), summing to 2.7 min.", "r²SCAN single point, 23 runs (spin-polarised): from 11 s (12 atoms, 320 k-points, light settings) to 34 s (12 atoms, 594 k-points) on 16 vCPUs (AMD EPYC), summing to 6.6 min.", "r²SCAN relaxation, 5 runs (spin-polarised): from 12 s (6 atoms, 540 k-points, 2 steps) to 26 s (6 atoms, 540 k-points, 7 steps) on 16 vCPUs (AMD EPYC), summing to 1.7 min.", "r²SCAN single point with band energies, 2 runs (6 atoms, 1,152 k-points, bands at 401 k-points, spin-polarised): 21 to 24 s each on 16 vCPUs (AMD EPYC).", "r²SCAN single point with density of states (6 atoms, 270 k-points, 2,160-point k-mesh for the density of states, spin-polarised): 14 s on 16 vCPUs (AMD EPYC).", "r²SCAN+SOC single point with density of states (6 atoms, 270 k-points, 2,160-point k-mesh for the density of states): 39 s on 16 vCPUs (AMD EPYC).", "Together these used 2.8 vCPU-hours."]}}